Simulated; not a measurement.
{"formula": "BeH2", "space_group": "Ibam", "property": "the elastic constants, and the bulk, shear and Young's moduli", "method": {"name": "small strains, starting from the crystal as relaxed in optB86b-vdW", "program": "VASP 6.6.1", "run_in": "optB86b-vdW", "as_run": ["VASP strained the relaxed crystal, in optB86b-vdW."], "by_quantity": ["bulk modulus: optB86b-vdW, Hill's mean"], "in_general": "The cell is strained slightly along each independent direction, its atoms are relaxed, and the elastic constants are read from the stresses, in the ground state's own method and magnetic order. The moduli are Hill's means for a dense polycrystal at 0 K. They say how a perfect crystal gives at first, and nothing of when it yields or breaks. Our DFT code, VASP or ABINIT gives the forces and stresses, and our own scripts fit the constants to them. Outside our DFT code they also relax the atoms, and they correct VASP's stress for its cutoff."}, "notes": ["VASP strained the relaxed crystal, in optB86b-vdW."], "values": {"bulk_modulus_in_GPa": 27, "shear_modulus_in_GPa": 26, "Young's_modulus_in_GPa": 60}, "structure": {"cell": {"a": 4.076, "b": 8.939, "c": 7.629}, "sites": [["Be", "4a", 0, 0, 0.25], ["Be", "8j", 0.122, 0.1682, 0], ["H", "8j", 0.2285, 0.8135, 0], ["H", "16k", 0.2304, 0.0888, 0.1526]], "relaxed_in": "optB86b-vdW", "starting_structure": "a measured one from the Crystallography Open Database"}, "notes_on_the_results": {"notes": ["Elastic constants in GPa (atoms relaxed under strains of about 1%, x along a and y in the plane of a and b): C₁₁ = 52.1, C₁₂ = 1.8, C₁₃ = 2.8, C₂₂ = 71.0, C₂₃ = 12.7, C₃₃ = 91.3, C₄₄ = 32.9, C₅₅ = 15.8, C₆₆ = 24.3.", "A polycrystal, by Hill's mean: bulk modulus 26.6 GPa, shear modulus 26.4 GPa, Young's modulus 59.6 GPa, Poisson's ratio 0.13."]}, "run_times": {"this_calculation": ["The learned potential PET-OMat, finite-difference Hessian to precondition DFT's relaxation, 7 runs (18 atoms): 8 to 15 s each on 4 vCPUs, summing to 89 s.", "VASP, optB86b-vdW relaxation in a fixed cell for the elastic constants, 7 runs (18 atoms, 144 k-points): from 38 s (2 steps) to 93 s (3 steps) on 32 vCPUs, summing to 7.8 min.", "Together these used 4.3 vCPU-hours."]}}